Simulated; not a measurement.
{"material": "A free film of cubic (Fm-3m) ZrO2 with (111) faces, 5 layers of cations thick, at its crystal's own lattice, bare", "series": ["A free film of ZrO2 with faces that come from the fluorite cube's {111}, 5 layers of cations thick, at its crystal's own lattice, bare. What changes is the phase and its face.", "A free film of ZrO2, about 1.5 nm thick, at its crystal's own lattice, bare. What changes is the phase and its face.", "A free film of a compound in the phase cubic (Fm-3m) with (111) faces, 5 layers of cations thick, at its crystal's own lattice, bare. What changes is the compound.", "A free film of cubic (Fm-3m) ZrO2 with (111) faces, at its crystal's own lattice, bare. What changes is the thickness.", "A free film of cubic (Fm-3m) ZrO2 with (111) faces, 5 layers of cations thick, bare. What changes is the strain.", "A free film of cubic (Fm-3m) ZrO2 with (111) faces, 5 layers of cations thick, at its crystal's own lattice, with both faces ended alike. What changes is the ending."], "method": "Plane-wave PAW DFT in VASP 6.6.1, with static nuclei and a 600 eV cutoff, on a neutral periodic film of Zr20O40 with 14 Å of vacuum and a dipole correction. It was cut from the crystal's r²SCAN+rVV10 structure (indexed on a cell of 5.080, 5.080 and 5.080 Å at 90.0°, 90.0° and 90.0°), with a face of 7.184 × 7.184 Å at 60.0°. Energies are on a 1×2 k-mesh that is shifted off Γ. Levels are on a 2×2 one with Γ, which can miss a band's edge, and so are HSE06's energies, as differences from r²SCAN+rVV10's. One-shot HSE06 is HSE06's energy and levels on r²SCAN+rVV10's orbitals, without self-consistency. There is no vibrational energy, substrate or electrode. The learned potential PET-MAD, with an electrostatic term of ours, relaxed 222 arrangements of a face on 1 cut between the layers of cations, with the inside held, and then 37 whole films. It also relaxed 4 starts made from the forms that like films take at another thickness or strain, in a smaller cell or in a like compound. With steps from PET-MAD, r²SCAN+rVV10 relaxed 3 structures, and this is the lowest that keeps the phase. The others ended -0.71 and -0.71 eV from it. No larger cell was searched, and no other phase unless this film or a like one fell into it. It was held to the symmetry that it was cut with. The other functionals' values are single points on that structure and on its crystal's. By our own marks, a film keeps its phase if at most a twentieth of its middle layers' bonds break, as few are new, and as vectors they lie within 0.11 Å of the crystal's on average. A bond that moves by over 1.2 Å counts as broken.", "known_errors": ["r²SCAN+rVV10's bare surface energies, as means over Wulff shapes, against 17 measured on oxides, nearly all by calorimetry on powders: 28% off on average (our mark is 25%), and 7 are too large in size; the changes between them are 79% off (mark 50%), and 37 of 49 go the right way. This missed our marks. The measurements disagree too: monoclinic ZrO2 has 3.45 J/m² by its heat of solution (Radha et al., 2009), and 1.93 by that of adsorbing water (Drazin and Castro, 2015).", "r²SCAN+rVV10's shifts of the outer atoms, against 18 from diffraction on TiO2, Al2O3, MgO and ZnO: 64% off on average (our mark is 40%), and 12 are too large in size; 16 of 18 have the right sign. This missed our marks.", "The crystals' ionisation energies in HSE06, one-shot or self-consistent, against 9 from photoemission on oxides and GaN: 7% off on average (our mark is 10%), and 3 are too large in size; the changes between them are 71% off (mark 50%), and 24 of 27 go the right way. This missed our marks.", "A search with twice the effort, from another seed, found a lower form, by over 0.02 J/m², in 0 of 40 bare films that keep their phase. The largest gain was 0.00 J/m², or 0% of their mean surface energy.", "The records give the forms so found, but a film with no such start may have missed as much.", "In PBEsol, Quantum ESPRESSO's energies for each area differ from VASP's by 1.1% on average, in 82 of our bare films.", "On average over the 319 of our bare ZrO2 films that had both, one-shot HSE06 differs from self-consistent HSE06 by 0.2% in the energy for each area, +0.05 eV (+0.6%) in the ionisation energy and +0.12 eV (+2.4%) in the gap."], "thickness_at_the_crystal's_density_nm": 1.47, "r²SCAN+rVV10_phase": "Of the 64 bonds that its middle has as cut, it has broken 0, and it has made 0 new. As vectors they lie 0.00 Å from the crystal's. The coordination there is 8.0. So it keeps its phase, but only while its symmetry is held. Without its symmetry, the lowest film that was found lies 0.71 eV a cell (36 meV per cation) lower in r²SCAN+rVV10, at the same lattice. Of the 64 bonds that that one's middle has as cut, it has broken 0, and it has made 0 new. As vectors they lie 0.23 Å from the crystal's. The coordination there is 7.0. So it has left its phase, as it was cut. Of the compound's crystals that we calculated, each turned and strained to fit, the nearest to its middle is tetragonal (P4₂/nmc), with the atoms a root-mean-square 0.03 Å off, and the next is cubic P-43m (the rhombohedral R3m phase before any strain), at 0.15 Å.", "energies": {"about": "The film's energy over that of its crystal, for the area of its two faces, so it's their mean.", "surface_energy_J_per_m2": {"r²SCAN+rVV10": 1.273, "r²SCAN": 1.038, "PBEsol": 1.021, "LDA": 1.263, "one-shot HSE06": 0.966, "spread_as_percent_of_the_main_value": 24}, "the_compound's_usual_phase": "monoclinic (P2₁/c)", "the_film's_energy_over_that_phase's_crystal_meV_per_cation": {"r²SCAN+rVV10": 493.2, "r²SCAN": 457.0, "PBEsol": 428.0, "LDA": 447.2, "one-shot HSE06": 444.0}, "its_own_crystal's_part_of_that_meV_per_cation": {"r²SCAN+rVV10": 138.1, "r²SCAN": 167.6, "PBEsol": 143.3, "LDA": 94.9, "one-shot HSE06": 174.4}}, "r²SCAN+rVV10_stress": {"about": "The film's stress beyond its crystal's, as the mean of its two faces. It's positive where a face would shrink, and x is along the cell's first axis.", "surface_stress_N_per_m": {"xx": 5.4, "yy": 5.4, "xy": 0.0}}, "levels_eV": {"the_top's_vacuum_over_the_bottom's": {"r²SCAN+rVV10": 0.0, "r²SCAN": 0.0, "PBEsol": 0.0, "LDA": 0.0}, "about_the_edges": "Against the vacuum beside each face. The film's own edges are its last filled and first empty levels, wherever in the film they lie. The crystal's edges are those of the bulk, placed by the mean potential at the middle layers' cations, so they leave out surface states and confinement.", "the_film's_own_edges": {"r²SCAN+rVV10": {"top": {"ionisation_energy": 7.21, "electron_affinity": 3.17}, "bottom": {"ionisation_energy": 7.21, "electron_affinity": 3.17}, "gap": 4.04}, "one-shot HSE06": {"top": {"ionisation_energy": 7.92, "electron_affinity": 2.67}, "bottom": {"ionisation_energy": 7.92, "electron_affinity": 2.67}, "gap": 5.25}}, "the_crystal's_edges": {"r²SCAN+rVV10": {"top": {"ionisation_energy": 7.19, "electron_affinity": 3.31}, "bottom": {"ionisation_energy": 7.19, "electron_affinity": 3.31}, "gap": 3.88}, "one-shot HSE06": {"top": {"ionisation_energy": 7.88, "electron_affinity": 2.81}, "bottom": {"ionisation_energy": 7.88, "electron_affinity": 2.81}, "gap": 5.08}}}, "r²SCAN+rVV10_structure": {"about": "Coordinations are Hoppe's effective ones, with their weighted bond lengths. An anion's charge is Bader's, with its hydrogens'. A face's anions are those down to 1.2 Å under its outer layer of cations.", "space_group_within_0.05_A": "P-3m1", "its_cut_leaves_two_like_faces": true, "the_crystal": {"coordination": 8.0, "bond_A": 2.2, "bader_charge_e": 2.72, "anions": ["8 O on 4 cations at 2.20 Å, -1.36 e"]}, "layers_of_cations_from_the_top": {"coordination": [7.0, 8.0, 8.0, 8.0, 7.0], "bond_A": [2.198, 2.194, 2.201, 2.194, 2.198], "bader_charge_e": [2.69, 2.72, 2.72, 2.72, 2.69]}, "spacings_between_them_A": [2.884, 2.938, 2.938, 2.884], "their_changes_from_the_crystal's_percent": [-1.7, 0.2, 0.2, -1.7], "each_face's_anions_and_any_foreign_ones_inside": {"top": ["4 O on 3 cations at 2.22 Å, -1.35 e", "4 O on 4 cations at 2.19 Å, -1.35 e"], "bottom": ["4 O on 3 cations at 2.22 Å, -1.35 e", "4 O on 4 cations at 2.19 Å, -1.35 e"]}, "cell_A": [[7.184, 0.0, 0.0], [3.592, 6.221, 0.0], [0.0, 0.0, 27.2]], "fractional_positions": {"O": "0.1667 0.1667 0.7430; 0.6667 0.6667 0.7430; 0.1667 0.6667 0.7430; 0.6667 0.1667 0.7430; 0.3333 0.3333 0.6870; 0.8333 0.8333 0.6870; 0.8333 0.3333 0.6870; 0.3333 0.8333 0.6870; 0.5000 0.5000 0.6353; 0.0000 0.0000 0.6353; 0.5000 0.0000 0.6353; 0.0000 0.5000 0.6353; 0.6667 0.6667 0.5811; 0.1667 0.1667 0.5811; 0.1667 0.6667 0.5811; 0.6667 0.1667 0.5811; 0.8333 0.8333 0.5269; 0.3333 0.3333 0.5269; 0.8333 0.3333 0.5269; 0.3333 0.8333 0.5269; 0.0000 0.0000 0.4731; 0.5000 0.5000 0.4731; 0.5000 0.0000 0.4731; 0.0000 0.5000 0.4731; 0.1667 0.1667 0.4189; 0.6667 0.6667 0.4189; 0.1667 0.6667 0.4189; 0.6667 0.1667 0.4189; 0.3333 0.3333 0.3647; 0.8333 0.8333 0.3647; 0.8333 0.3333 0.3647; 0.3333 0.8333 0.3647; 0.5000 0.5000 0.3130; 0.0000 0.0000 0.3130; 0.5000 0.0000 0.3130; 0.0000 0.5000 0.3130; 0.1667 0.1667 0.2570; 0.6667 0.6667 0.2570; 0.1667 0.6667 0.2570; 0.6667 0.1667 0.2570", "Zr": "0.0000 0.0000 0.7140; 0.0000 0.5000 0.7140; 0.5000 0.0000 0.7140; 0.5000 0.5000 0.7140; 0.3333 0.3333 0.6080; 0.3333 0.8333 0.6080; 0.8333 0.3333 0.6080; 0.8333 0.8333 0.6080; 0.6667 0.6667 0.5000; 0.6667 0.1667 0.5000; 0.1667 0.6667 0.5000; 0.1667 0.1667 0.5000; 0.0000 0.0000 0.3920; 0.0000 0.5000 0.3920; 0.5000 0.0000 0.3920; 0.5000 0.5000 0.3920; 0.3333 0.3333 0.2860; 0.3333 0.8333 0.2860; 0.8333 0.3333 0.2860; 0.8333 0.8333 0.2860"}}, "run_times": ["a crystal's r²SCAN+rVV10 relaxation in VASP, with steps from PET-MAD, 2 runs (12 atoms): 330 to 446 s each on 8 vCPUs (Intel Xeon).", "a search of the faces with the learned potential PET-MAD, 2 runs (60 atoms): 528 to 538 s each on 16 vCPUs (AMD EPYC, Intel Xeon).", "a film's r²SCAN+rVV10 relaxation in VASP, with steps from PET-MAD, 4 runs (60 atoms): 541 to 2,723 s each on 16 vCPUs (AMD EPYC, Intel Xeon).", "relaxations with the learned potential PET-MAD, 2 runs (60 atoms): 88 to 90 s each on 8 vCPUs (AMD EPYC, Intel Xeon).", "a film's single points in VASP, in r²SCAN+rVV10, r²SCAN, PBEsol and the LDA, with Bader's charges by critic2 (60 atoms): 847 s on 16 vCPUs (Intel Xeon).", "a film's one-shot HSE06 single point in VASP, after one in r²SCAN+rVV10 (60 atoms): 1,046 s on 16 vCPUs (AMD EPYC).", "a crystal's single points in VASP, in r²SCAN+rVV10, r²SCAN, PBEsol and the LDA, with Bader's charges by critic2, 2 runs (12 atoms): 271 to 314 s each on 8 vCPUs (AMD EPYC).", "a crystal's one-shot HSE06 single point in VASP, after one in r²SCAN+rVV10, 3 runs (12 atoms): 185 to 311 s each on 8 vCPUs (AMD EPYC).", "a crystal's r²SCAN+rVV10 relaxation in VASP, with steps from PET-MAD, 10 runs (12 to 24 atoms): 274 to 1,537 s each on 16 vCPUs (AMD EPYC, Intel Xeon).", "a crystal's single points in VASP, in r²SCAN+rVV10, r²SCAN, PBEsol and the LDA, with Bader's charges by critic2 (12 atoms): 179 s on 16 vCPUs (AMD EPYC)."]}